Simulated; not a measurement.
{"formula": "K6Au2HgO", "space_group": "C2/m", "property": "Bader charges", "method": {"name": "r²SCAN, with Bader's analysis of the density", "program": "our DFT code", "known_error": "In our tests on over 100 crystals, our DFT code's and VASP's mean charges of an element differed by 0.01 e in the median, and by about 0.3 e at most, in perchlorates, where our DFT code's match a calculation with all the electrons."}, "notes": ["A Bader charge is not an oxidation state: in a salt it's usually smaller, and in an alloy it also counts how the atoms share the space.", "Our own script averages the atoms' charges, and gives any maximum of the density on a bond between two like atoms of a non-metal or metalloid to those atoms.", "Electrons between the atoms, as in an electride, count as an atom's unless the density has a maximum there.", "The values leave out spin–orbit coupling."], "structure": {"cell": {"a": 9.043, "b": 9.849, "c": 8.36, "beta": 114.13}, "sites": [["K", "4i", 0.2048, 0, 0.4467], ["K", "8j", 0.0623, 0.33, 0.7759], ["Au", "4i", 0.2203, 0, 0.8385], ["Hg", "2a", 0, 0, 0], ["O", "2d", 0, 0.5, 0.5]], "relaxed_in": "r²SCAN", "starting_structure": "a calculated one from the Alexandria database"}, "values": {"mean_charges_e": {"K": 0.72, "Au": -1.09, "Hg": -0.59, "O": -1.53}, "mean_basin_volumes_Å3": {"K": 26.6, "Au": 53.0, "Hg": 48.4, "O": 25.8}}, "ground_state": {"method": "r²SCAN", "program": "our DFT code", "energy_above_hull_meV_per_atom": 36, "magnetic_order": "none"}, "run_times": {"this_property": ["Our DFT code, r²SCAN single point with Bader charges (10 atoms, 288 k-points): 51 s on 16 vCPUs (Intel Xeon)."]}}